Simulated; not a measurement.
{"formula": "BaGeS3", "space_group": "P2_1/c", "property": "relaxed structure and formation energy", "method": {"name": "r²SCAN+rVV10", "program": "dft", "known_error": "On compounds with a large volume per atom in our tests, it missed measured formation enthalpies by 0.06 eV per atom and volumes by 1.7% on average. Its competing phases and elements may have used any of our builds. Put on one zero, their energies agreed within 0.13 meV per atom in nine of ten, but about one magnetic run in fifty ended in another state."}, "notes": ["A learned potential took the relaxation's first steps, and DFT finished it. No distortion of lower symmetry was looked for, except any that an order of spins or orbitals brings, so the crystal may be unstable against one.", "The hull is built from a list of measured and predicted phases of these elements, in the same method. Most of those were relaxed by a learned potential and then loosely by DFT, which in a few left the potential's cell as it was.", "A label such as Ba1 counts that element's sites, in the structure's order.", "The formation energy is relative to bcc Ba, diamond Ge and orthorhombic S₈.", "Our list of phases has no other structure of this formula, so none was compared.", "The gap in r²SCAN+rVV10 is typically 20 to 30% too narrow, by our tests."], "structure": {"cell": {"a": 15.248, "b": 5.764, "c": 13.397, "beta": 115.77}, "sites": [["Ba", "4e", 0.1365, 0.241, 0.106], ["Ba", "4e", 0.363, 0.7472, 0.4696], ["Ge", "4e", 0.0751, 0.6547, 0.3064], ["Ge", "4e", 0.4253, 0.1572, 0.7328], ["S", "4e", 0.0773, 0.2413, 0.8154], ["S", "4e", 0.1026, 0.7495, 0.4746], ["S", "4e", 0.1793, 0.7389, 0.2418], ["S", "4e", 0.3219, 0.2436, 0.5651], ["S", "4e", 0.3984, 0.2503, 0.8744], ["S", "4e", 0.4222, 0.7388, 0.2378]], "relaxed_in": "r²SCAN+rVV10", "before_relaxation": {"source": "a calculated one from the Materials Project", "space_group": "P2_1/c", "cell": {"a": 15.556, "b": 5.804, "c": 13.49, "beta": 115.43}, "sites": [["Ba", "4e", 0.1359, 0.2412, 0.1056], ["Ba", "4e", 0.3636, 0.7469, 0.4697], ["Ge", "4e", 0.0746, 0.6563, 0.3069], ["Ge", "4e", 0.4257, 0.1594, 0.7337], ["S", "4e", 0.074, 0.2376, 0.8134], ["S", "4e", 0.1002, 0.7486, 0.4736], ["S", "4e", 0.1784, 0.7377, 0.2447], ["S", "4e", 0.3225, 0.2426, 0.5686], ["S", "4e", 0.4007, 0.2498, 0.8757], ["S", "4e", 0.4255, 0.7347, 0.2391]]}}, "values": {"formation_energy_eV_per_atom": -1.351, "energy_above_hull_meV_per_atom": 0, "cohesive_energy_eV_per_atom": 4.45, "band_gap_eV": 2.73, "gap_is_direct": false, "least_direct_gap_eV": 2.89, "density_g_per_cm3": 3.84, "volume_Å3_per_atom": 26.51, "magnetic_order": "none", "dimensions_of_bonding": 3, "is_polar": false, "nearest_neighbours_Å": {"Ge–S": 2.17, "Ba–S": 3.11}, "neighbours": {"Ba1": "9 S (8 at 3.11 to 3.59 and 1 at 4.05 Å) and 3 Ge (1 at 3.92, 1 at 3.99 and 1 at 4.01 Å) [4 more S at 4.74 to 4.88 Å]", "Ba2": "9 S at 3.12 to 4.00 Å and 3 Ge (1 at 3.92 and 2 at 4.00 Å) [4 more S at 4.77 to 4.91 Å]", "Ge1 and Ge2": "4 S at 2.17 to 2.28 Å [GeS₄ tetrahedron, angles 102 to 121°]", "S1 and S6": "2 Ge at 2.26 to 2.28 Å (104° apart) and 2 Ba at 3.30 to 3.59 Å", "S2 and S5": "1 Ge at 2.18 Å and 4 Ba (3 at 3.25 to 3.35 and 1 at 4.00 to 4.05 Å)", "S3 and S4": "1 Ge at 2.17 Å and 3 Ba at 3.11 to 3.34 Å"}, "shortest_distances_of_other_pairs_Å": {"Ge–Ge": 3.58}, "lowest_mixture_of_other_formulas": [{"formula": "BaGe2S5", "space_group": "Fd-3m", "share_of_atoms": 0.533, "formation_energy_eV_per_atom": -1.003, "structure_is_from": "the Materials Project"}, {"formula": "Ba2GeS4", "space_group": "P2_1/m", "share_of_atoms": 0.467, "formation_energy_eV_per_atom": -1.738, "structure_is_by_analogy": true}], "energy_above_that_mixture_meV_per_atom": -5}, "measured": ["Measured on BaGeS3 (orthorhombic): density 3.8 g/cm³.", "Measured on BaGeS3 (orthorhombic): density 3.83 g/cm³ (calculated from X-ray cell)."], "notes_on_the_results": {"notes": ["Through its 9 S, each Ba shares edges with 8 Ba and 4 Ge, and corners with 4 Ba and 3 Ge. Through its 4 S, each Ge shares edges with 4 Ba, and corners with 3 Ba and 2 Ge (Ge–S–Ge 104°).", "The Ba₂GeS₄ in the mixture lies 16 meV per atom below a measured form, which is in space group Pnma (COD 1538526).", "The relaxed crystal is itself among the listed phases, one from the Materials Project, and the Materials Project or the COD lists a sample in its space group.", "No moments survive from a start with parallel spins.", "The band gap is indirect, from a point near k = (0, 0.48, 0) to a point near k = (0.17, 0.17, −0.37). The least direct gap lies at a point near k = (0.15, 0.39, −0.32). Here k is in the reciprocal axes of the conventional cell."]}, "run_times": {"relaxation_and_ground_state": ["The learned potential PET-MAD, first guess at the structure, which DFT may not use (40 atoms): 12 s on 4 vCPUs (Intel Xeon).", "r²SCAN+rVV10 single point, 2 runs (40 atoms): 18 s (40 k-points) and 20 s (12 k-points, spin-polarised) on 16 vCPUs (AMD EPYC).", "r²SCAN+rVV10 relaxation (40 atoms, 12 k-points, 8 steps): 23 s on 16 vCPUs (AMD EPYC).", "r²SCAN+rVV10 single point with band energies, 4 runs (40 atoms, 12 k-points): from 19 s (bands at 21 k-points) to 73 s (bands at 75 k-points) on 16 vCPUs (AMD EPYC), summing to 3.3 min.", "Together these used 69 vCPU-minutes."]}}